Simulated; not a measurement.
{"material": "anatase TiO₂ with 2 Sc for Ti and 1 O vacancy in 16 formula units, in the lowest arrangement found, stress-free", "wanted": "its permittivity, soft modes and gap, as a capacitor's dielectric", "series": ["anatase TiO₂ with 2 M for Ti and 1 O vacancy in 16 formula units, in the lowest arrangement found, stress-free: M changes", "anatase TiO₂ with n times 2 Sc for Ti and 1 O vacancy, in the lowest arrangement found, stress-free: the share changes", "anatase TiO₂ with 2 Sc for Ti in 16 formula units, made neutral, in the lowest arrangement found, stress-free: what makes it neutral changes"], "method": "Plane-wave PAW DFT in VASP 6.6.1 (a patched build, r10), at 0 K and without spin, in a neutral periodic cell, Ti₁₄Sc₂O₃₁. It has a cutoff of 600 eV, mostly the GW potentials, a correction for Pulay stress, and 4 k-points, moved a quarter of a step off Γ. The learned potential PET-MAD relaxed all 49 distinct arrangements of the added and missing atoms. It then searched for distortions from 222 shaken starts, and PBEsol relaxed its lowest 3 minima and went on from the lowest. The arrangements had two searches, of which the second and longer favoured symmetric ones, and replaced the first only if PBEsol put it 3 meV per formula unit lower. Each functional relaxed the atoms and the lattice itself, and went on downhill wherever a vibration at Γ was unstable, alone or with a strain, whose stiffness was taken from the learned potential. So only distortions with this cell's period were tried. Force constants are by central differences: along all 138 directions in PBEsol, and along the soft and polar ones (25 in r²SCAN+rVV10 and 29 in the LDA) in the others, with PBEsol's between the rest. Optical permittivities and Born charges are by perturbation theory, which VASP doesn't have for meta-GGAs. So each permittivity that is labelled r²SCAN+rVV10 has that functional's structure and forces, but PBEsol's optical part and Born charges on that structure. For fields of 1 MV/cm, the atoms are relaxed at fixed strain under the field's forces on their zero-field Born charges, with the symmetry that the field leaves. Gaps are on a finer mesh through Γ. A hybrid's is for the r²SCAN+rVV10 structure, as PBEsol's gap there plus the hybrid's change from it on a coarse mesh. The dielectric-dependent hybrid is PBE0 with its share of exact exchange set to 1 over PBEsol's mean optical permittivity there.", "definitions": "Permittivities are relative and at fixed strain, for one domain with classical ions at 0 K, and have no part from moving walls, hopping defects or carriers. a, b and c are the conventional axes of the ideal anatase structure, as this cell deforms them. Where it shears them, values along a, b and c are along the three perpendicular directions that lie nearest to them. A mean is a third of the trace. A numerical range is for every force constant being 0.1 eV/Å² stiffer or softer, and a permittivity is given as over a value where a direction that carries a dipole is too flat to resolve. The permittivity between two fields is the change in electric displacement over the change in field, each applied to the relaxed cell. An axis's soft mode is the lowest transverse vibration that gives at least a tenth of the ions' permittivity along it, or else the one that gives most. Where several give about a tenth, a slight change in the forces can change which that is. A negative frequency is an imaginary one. A polar distortion is one that allows a polarisation which the ions on their ideal sites wouldn't, and may be only a dopant's off-centring. Shifts are from the nearest ideal sites, less the anions' mean shift. Their polarisation has no part from the electrons, and includes that of the atoms that move around a dopant or vacancy, which isn't ferroelectricity. Space groups hold within 0.012 Å, and coordinations are Hoppe's effective ones. A cell's framework is the bonds of the cations on Ti's sites, up to 1.3 times each one's mean length. The cell counts as its phase while it keeps most of the ideal framework's bonds, gains few others, and keeps roughly its shape, so it may be tilted, distorted, or rebuilt around a dopant.", "known_errors": ["Against measurements, where the first method is judged by marks that were set beforehand. In these checks alone, a cell with any polar distortion counts as having a 1/ε of 0, since none of the measured crystals is ferroelectric.", "1/ε of rutile, anatase, SnO₂ and GeO₂ at room temperature, in r²SCAN+rVV10, PBEsol and the LDA: 7 values are off by a mean 27%, 31% and 21%, or with signs −23%, −31% and −19% (mark 20%). That misses.", "1/ε of rutile, titanates and BaZrO₃ under 50 K, in r²SCAN+rVV10, PBEsol and the LDA: 6 values are off by a mean 32%, 49% and 31%, or with signs −27%, −49% and −2.7% (mark 20%). That misses.", "1/ε between undoped oxides or their axes, in r²SCAN+rVV10, PBEsol and the LDA: 20 changes are off by 23%, 24% and 26% of their mean size (mark 50%); the sign is right in 20, 20 and 20 of 20 (mark 80%). That passes. Scored again afterwards, with each polar cell's own permittivity: 20 changes are off by 24%, 26% and 26% of their mean size; the sign is right in 20, 19 and 20 of 20.", "1/ε with doping or alloying, in rutile, perovskites and MgO, where Al in rutile has only a sign, in r²SCAN+rVV10, PBEsol and the LDA: 7 changes are off by 132%, 122% and 136% of their mean size (mark 50%); the sign is right in 8, 5 and 7 of 10 (mark 80%). That misses. Scored again afterwards, with each polar cell's own permittivity: 7 changes are off by 62%, 72% and 63% of their mean size; the sign is right in 8, 6 and 7 of 10.", "SrTiO₃'s permittivity between ±1 MV/cm at room temperature, from a fit that is probably extrapolated, and which of two directions in rutile a field lowers more, in r²SCAN+rVV10, PBEsol and the LDA: 1 value is off by 39%, 54% and 17%, or with signs 39%, 54% and 17% (mark 30%); the sign is right in 1, 1 and 1 of 1 (mark 100%). That misses.", "Undoped oxides' soft modes at room temperature, in r²SCAN+rVV10, PBEsol and the LDA: 11 values are off by a mean 17%, 27% and 15%, or with signs −14%, −27% and −9% (mark 15%). That misses.", "Undoped oxides' lattice constants at room temperature, in r²SCAN+rVV10, PBEsol and the LDA: 12 values are off by a mean 0.2%, 0.3% and 1.2%, or with signs −0.2%, −0.3% and −1.2% (mark 0.5%). That passes.", "Undoped oxides' optical permittivity, which for the first method is PBEsol's on its structure, in r²SCAN+rVV10, PBEsol and the LDA: 7 values are off by a mean 15%, 16% and 15%, or with signs 15%, 16% and 15% (mark 10%). That misses.", "Undoped oxides' gaps, mostly optical ones, in HSE06, the dielectric-dependent hybrid, r²SCAN+rVV10, PBEsol and the LDA: 18 values are off by a mean 8%, 6%, 29%, 42% and 40%, or with signs −2.6%, 3.0%, −29%, −42% and −40% (mark 10%); 11 changes are off by 38%, 20%, 38%, 48% and 43% of their mean size (mark 50%); the sign is right in 10, 11, 10, 9 and 10 of 11 (mark 80%). That passes.", "A ferroelectric cell's permittivity is that of one frozen domain. So a dopant or strain that makes it more polar can lower it here, and yet raise it at room temperature, by bringing the Curie point nearer. No such permittivity has a check against measurements.", "A finer k-mesh moved a soft mode's force constant by up to 0.1 eV/Å² in rutile, anatase and SrTiO₃, which is about 3% of a permittivity of 100, and 30% of one of 1,000. Equivalent axes can differ by as much. Four cases were repeated whole on finer meshes, which moved their gaps by under 1%.", "In the first 63 repeats in Quantum ESPRESSO, with other potentials, PBEsol's 1/ε differed by a median 3%. Soft crystals differed more: KTaO₃'s permittivity was about 330 here and 2,500 there, and BaO's 109 and 75.", "A doped cell is one arrangement, and not an average over them. So the arrangement, and the cell's shape, can decide the sign of a change, and of a trend with the share.", "The learned potential slightly favours polar forms. Of the first 135 cells that were searched again from another seed, two ended lower, by 1 and 4 meV per formula unit. "], "static_permittivity_along_a_b_c": {"r²SCAN+rVV10": [53.7, 55.6, 22.7], "PBEsol": [59.3, 67.3, 23.9], "LDA": [45.7, 47.4, 22.3]}, "mean_static_permittivity": {"r²SCAN+rVV10": 44.0, "PBEsol": 50.2, "LDA": 38.4}, "optical_permittivity_along_a_b_c": {"PBEsol on the r²SCAN+rVV10 structure": [6.34, 6.05, 5.77], "PBEsol": [6.33, 6.03, 5.77], "LDA": [6.38, 6.09, 5.79]}, "along b (the most polarisable axis in PBEsol)": {"static_permittivity's_numerical_range": {"r²SCAN+rVV10": [54.0, 57.5], "PBEsol": [64.3, 71.1], "LDA": [46.3, 48.6]}, "permittivity_between_fields_of_±1_MV_per_cm": {"r²SCAN+rVV10": 53.7, "PBEsol": 61.3, "LDA": 46.5}, "polarisation_gained_in_each_field_uC_per_cm2": {"r²SCAN+rVV10": [4.79, 4.55], "PBEsol": [5.6, 5.07], "LDA": [4.05, 4.01]}, "energy_stored_in_each_field_J_per_cm3": {"r²SCAN+rVV10": [2.35, 2.22], "PBEsol": [2.67, 2.43], "LDA": [2.0, 1.99]}}, "soft_mode_along_a_b_c_per_cm": {"r²SCAN+rVV10": [251, 85, 319], "PBEsol": [243, 77, 308], "LDA": [260, 178, 326]}, "its_share_of_the_ions'_permittivity": {"r²SCAN+rVV10": [0.12, 0.14, 0.18], "PBEsol": [0.14, 0.26, 0.21], "LDA": [0.19, 0.22, 0.24]}, "the_cell's_lowest_and_highest_optical_vibration_per_cm": {"PBEsol": [59, 887]}, "gap_eV": {"r²SCAN+rVV10": 2.69, "PBEsol": 2.29, "LDA": 2.27, "HSE06": 3.84, "dielectric-dependent hybrid": 3.79}, "dielectric-dependent_hybrid's_share_of_exact_exchange": 0.165, "space_group": {"r²SCAN+rVV10": "Pm, barely polar", "PBEsol": "Pm, barely polar", "LDA": "Pm, barely polar"}, "a_b_c_A": {"r²SCAN+rVV10": [3.786, 3.793, 9.717], "PBEsol": [3.78, 3.793, 9.725], "LDA": [3.752, 3.76, 9.634]}, "angles_deg": {"r²SCAN+rVV10": [90.2, 90.0, 90.0], "PBEsol": [90.2, 90.0, 90.0], "LDA": [90.2, 90.0, 90.0]}, "volume_per_formula_unit_A3": {"r²SCAN+rVV10": 34.89, "PBEsol": 34.86, "LDA": 33.98}, "mean_polar_shift_of_Ti_along_a_b_c_A": {"r²SCAN+rVV10": [0.0, -0.004, -0.002], "PBEsol": [0.0, -0.004, -0.002], "LDA": [0.0, -0.003, -0.003]}, "polarisation_of_the_ions'_shifts_by_formal_charges_uC_per_cm2": {"r²SCAN+rVV10": 0.5, "PBEsol": 0.6, "LDA": 0.6}, "what_explains_them_in_r²SCAN+rVV10": {"by_element": {"Sc": {"mean_bond_A": 2.077, "shortest_bond_A": 1.99, "coordination": 5.6, "largest_shift_A": 0.05, "mean_PBEsol_born_charge_along_a_b_c_e": [4.63, 3.9, 4.35]}, "Ti": {"mean_bond_A": 1.933, "shortest_bond_A": 1.803, "coordination": 5.7, "largest_shift_A": 0.25, "mean_PBEsol_born_charge_along_a_b_c_e": [6.34, 5.99, 5.46]}, "O": {"largest_shift_A": 0.44, "mean_PBEsol_born_charge_along_a_b_c_e": [-3.16, -2.95, -2.75]}}, "framework's_bonds": {"ideal": 93, "lost": 0, "new": 0}, "cations_on_the_sites_beside_each_anion_vacancy": ["Ti Ti Ti"], "valence_edge": {"over_the_mean_potential_at_the_oxygen_cores_eV": 122.28, "elements'_shares": {"O": 0.96}}, "conduction_edge": {"over_the_mean_potential_at_the_oxygen_cores_eV": 124.97, "elements'_shares": {"Ti": 0.97}}}, "changes": {"from": "anatase TiO₂, stress-free", "1000 over the mean static permittivity": {"r²SCAN+rVV10": 1.7, "PBEsol": 0.6, "LDA": 3.6, "methods_agree_on_the_sign": "yes"}, "the permittivity between fields of ±1 MV/cm along the most polarisable axis": {"r²SCAN+rVV10": -3.6, "PBEsol": -1.3, "LDA": -6.6, "methods_agree_on_the_sign": "too close to tell"}, "the gap, in eV": {"r²SCAN+rVV10": 0.14, "PBEsol": 0.15, "LDA": 0.16, "HSE06": 0.15, "dielectric-dependent hybrid": 0.29, "methods_agree_on_the_sign": "yes"}}, "r²SCAN+rVV10_structure": {"cell_A": [[7.572, 0.0, 0.0], [0.0, 7.587, -0.011], [0.0, -0.014, 9.717]], "fractional_positions": {"Sc": "0.0000 0.0061 0.9999; 0.5000 0.2543 0.2479", "Ti": "0.2552 0.2490 0.5050; 0.0000 0.2322 0.2716; 0.2501 0.9982 0.7487; 0.0000 0.4972 0.9798; 0.2551 0.7498 0.5017; 0.0000 0.7702 0.2640; 0.2559 0.4995 0.7448; 0.5000 0.0007 0.9949; 0.7448 0.2490 0.5050; 0.7499 0.9982 0.7487; 0.5000 0.4985 0.9964; 0.7449 0.7498 0.5017; 0.5000 0.7502 0.2422; 0.7441 0.4995 0.7448", "O": "0.0000 0.0012 0.2211; 0.2515 0.2492 0.7067; 0.0000 0.2353 0.4703; 0.2548 0.9981 0.9498; 0.2510 0.9962 0.5400; 0.0000 0.2846 0.0746; 0.2365 0.2845 0.3026; 0.0000 0.0009 0.7855; 0.0000 0.7112 0.0752; 0.2494 0.7488 0.7041; 0.0000 0.7433 0.4604; 0.2506 0.5008 0.9484; 0.2531 0.4991 0.5435; 0.2469 0.7379 0.2936; 0.0000 0.4979 0.7865; 0.5000 0.9925 0.1992; 0.7485 0.2492 0.7067; 0.5000 0.2390 0.4652; 0.7452 0.9981 0.9498; 0.7490 0.9962 0.5400; 0.5000 0.2514 0.0296; 0.7635 0.2845 0.3026; 0.5000 0.9972 0.7847; 0.5000 0.5108 0.1937; 0.7506 0.7488 0.7041; 0.5000 0.7496 0.4524; 0.7494 0.5008 0.9484; 0.7469 0.4991 0.5435; 0.5000 0.7509 0.0346; 0.7531 0.7379 0.2936; 0.5000 0.5023 0.7849"}}, "run_times": ["a search with the learned potential PET-MAD (47 atoms): 389 s on 16 vCPUs (AMD EPYC).", "a search with the learned potential PET-MAD (47 atoms): 399 s on 32 vCPUs (AMD EPYC).", "PBEsol relaxation in VASP, 4 runs (47 atoms): 203 to 460 s each on 32 vCPUs (AMD EPYC, Intel Xeon).", "PBEsol forces on displaced atoms in VASP, 7 runs (47 atoms): 1,398 to 2,788 s each on 32 vCPUs (AMD EPYC, Intel Xeon).", "r²SCAN+rVV10 relaxation in VASP, 2 runs (47 atoms): 845 to 1,430 s each on 32 vCPUs (AMD EPYC).", "PBEsol permittivity and Born charges by perturbation theory in VASP, 2 runs (47 atoms): 1,580 to 1,769 s each on 32 vCPUs (AMD EPYC).", "r²SCAN+rVV10 forces on displaced atoms in VASP, 4 runs (47 atoms): 1,529 to 1,860 s each on 32 vCPUs (AMD EPYC, Intel Xeon).", "r²SCAN+rVV10 relaxation under constant forces in VASP, 3 runs (47 atoms): 477 to 1,604 s each on 32 vCPUs (AMD EPYC).", "r²SCAN+rVV10 levels on a fine mesh in VASP (47 atoms): 1,652 s on 32 vCPUs (AMD EPYC).", "PBEsol relaxation under constant forces in VASP, 2 runs (47 atoms): 355 to 493 s each on 32 vCPUs (AMD EPYC, Intel Xeon).", "PBEsol levels on a fine mesh in VASP, 2 runs (47 atoms): 819 to 1,523 s each on 32 vCPUs (AMD EPYC, Intel Xeon).", "LDA relaxation in VASP (47 atoms): 590 s on 32 vCPUs (AMD EPYC).", "LDA forces on displaced atoms in VASP, 3 runs (47 atoms): 156 to 1,919 s each on 32 vCPUs (AMD EPYC).", "LDA permittivity and Born charges by perturbation theory in VASP (47 atoms): 1,562 s on 32 vCPUs (AMD EPYC).", "LDA relaxation under constant forces in VASP, 2 runs (47 atoms): 354 to 403 s each on 32 vCPUs (AMD EPYC, Intel Xeon).", "LDA levels on a fine mesh in VASP (47 atoms): 1,075 s on 32 vCPUs (AMD EPYC).", "HSE06 single point in VASP (47 atoms): 1,107 s on 32 vCPUs (Intel Xeon).", "dielectric-dependent hybrid single point in VASP (47 atoms): 1,388 s on 32 vCPUs (AMD EPYC)."]}